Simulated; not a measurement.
{"formula": "CdGeO3", "space_group": "C2/c", "property": "effective masses", "method": {"name": "r²SCAN without spin–orbit coupling or phonons, as the bare bands' conductivity masses, averaged over each edge's carriers at 300 K", "program": "The DFT code and BoltzTraP2 26.3.1", "known_error": "In our tests against HSE06 with spin–orbit coupling, r²SCAN's mean masses were 8% off for the electrons of 12 semiconductors and 13% off for the holes of nine, which were mostly too light."}, "notes": ["A carrier's mass is the harmonic mean over directions.", "The distance to the next band is the least at one k-point, among the states within 0.1 eV of the edge.", "Coordinates of k are in the reciprocal axes of the conventional cell.", "The remaining notes are on the crystal's structure and ground state.", "The gap of an oxide of Zn, Cd, In or tetravalent Sn in r²SCAN is often half the real one."], "values": {"electron_mass_mₑ": 0.29, "electron_masses_by_direction_mₑ": {"at 18° from the normal to the ab plane": 0.26, "at 18° from a": 0.3, "along b": 0.31}, "electron_density_of_states_mass_mₑ": 0.29, "effective_density_of_conduction_states_at_300_K_per_cm3": 3.8e+18, "conduction_bottom_at": "Γ", "distance_to_the_next_conduction_band_eV": 3.22, "hole_mass_mₑ": 3.0, "hole_masses_by_direction_mₑ": {"normal to the ab plane": 2.1, "along b": 3.2, "along a": 5.0}, "hole_density_of_states_mass_mₑ": 4.7, "effective_density_of_valence_states_at_300_K_per_cm3": 2.6e+20, "valence_top_at": "near k = (0.17, 0.01, −0.37)", "distance_to_the_next_valence_band_eV": 0.0}, "structure": {"cell": {"a": 10.214, "b": 9.682, "c": 5.389, "beta": 102.13}, "sites": [["Cd", "4e", 0, 0.0959, 0.25], ["Cd", "4e", 0, 0.7114, 0.25], ["Ge", "8f", 0.2045, 0.4107, 0.2758], ["O", "8f", 0.1217, 0.0934, 0.653], ["O", "8f", 0.1244, 0.2672, 0.1303], ["O", "8f", 0.1472, 0.4468, 0.5637]], "relaxed_in": "r²SCAN", "starting_structure": "a measured one from the Crystallography Open Database"}, "ground_state": {"method": "r²SCAN", "program": "dft", "energy_above_hull_meV_per_atom": 5, "magnetic_order": "none"}, "run_times": {"this_property": ["r²SCAN single point with band energies, 5 runs (20 atoms, 40 k-points): from 12 s (bands at 66 k-points) to 27 s (bands at 320 k-points) on 16 vCPUs (AMD EPYC), summing to 1.8 min.", "r²SCAN single point with band energies (20 atoms, 40 k-points, bands at 1 k-point): 9 s on 4 vCPUs (AMD EPYC).", "BoltzTraP2, band interpolation and Boltzmann transport (20 atoms, 6 bands, 578 irreducible k-points): 7 s on 4 vCPUs (Intel Xeon).", "Together these used 30 vCPU-minutes."]}}